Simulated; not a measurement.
{"property": "core-level binding energies and their shifts (XPS)", "surface": "bare diamond(100), with symmetric dimers (2×1)", "species": "pyridine (pyridine), adsorbed whole. 4 of its C are each bonded to 1 C of the surface.", "structure_from": "r²SCAN+rVV10 in our DFT code relaxed it, after a search with a learned potential. It's the lowest structure found in which the adsorbate stays whole, and its reactions, which may lead lower, weren't searched for. In that functional it lies at -5.85 eV from the clean slab and the free adsorbate.", "series": ["Core levels after adsorption of pyridine on the bare (100) faces of group IV, changing the crystal"], "slab": "The slab was cut from the bulk crystal, with 8 atomic layers and a back of H-ended dimers. The lowest 3 layers and their H are held. Here its cell has 133 C, 21 H and N in all, on 1.01 nm², which makes 0.99 of the added species per nm².", "definition": "A binding energy is the energy that takes one electron out of that atom's core shell, with the other electrons relaxed and the nuclei held, as in the main line of an X-ray photoelectron spectrum (XPS). It counts from the clean face's vacuum level, with the substrate's own lines held where they are on the clean face, as spectra are aligned in practice. A measured spectrum counts from the sample's Fermi level, and so lies several eV lower, so it's the distances between the lines here, the substrate's included, that compare with one. A shift is this line less the other, so that a positive one is a higher binding energy. Its initial-state part is the change in the depth of the shell's Kohn–Sham level without a hole, and its final-state part is the rest, which is negative where the hole is better screened. Satellites, multiplets and vibrations are left out.", "method": "Plane-wave PAW DFT in VASP 6.6.1, in r²SCAN, HSE06 and PBEsol, all on that one structure, with a cutoff of 450 eV, real-space projectors, Gaussian smearing of 0.05 eV, a shifted 2×2 mesh, and the Coulomb kernel cut off across the vacuum. The PAW files are C, H and N_GW. Each energy is the difference of two self-consistent total energies, with and without the hole (ΔSCF). The hole is spherical and has no spin, and the rest of the core is frozen. The runs have no spin. The electron leaves the slab. Our own classical correction turns the thin slab, with a hole in every cell, into a thick solid with one hole. It treats the hole as a charge in a layered dielectric (after Komsa and Pasquarello, Phys. Rev. Lett. 110, 095505, 2013), whose permittivity is the slab's own answer to a field in r²SCAN. With a hole the bands' fillings are held, with few or no empty bands, so VASP's warnings of too few bands and of their order are expected. The energy is minimised until a step gains under 3 meV, or for at most 16 steps (twice, if those still gain over 30), in PBEsol from the ground state's orbitals, and then in each other functional from the last one's. That aims at the state which grows out of the ground state, though where the hole pulls an empty level down, electrons can drift into it. HSE06 took one point of that mesh, plus r²SCAN's change from there to the whole mesh. Charges are Bader's, from critic2, and count the hole's own. They're only a rough guide to a shift, since a hole makes its atom's basin swell, and the border between two atoms of one element moves easily. So a species' gain of Bader electrons overstates what the hole draws from the slab, most of all where its atom is bonded to the surface. A bond here is a distance within about 0.4 Å of the sum of two covalent radii.", "scale": "The calculation gives only differences, so each functional is made to match one measured line of each element, which no shift depends on: C 1s at 290.84 eV in CH4 gas (as given by Wang and Chong, 2025); N 1s at 405.52 eV in NH3 gas (as given by Jana and Herbert, 2023).", "known_errors": "Our lab check was on bare and ended faces of Si, Ge, diamond and SiC, small organic molecules on Si and Ge, and bare III–V faces. r²SCAN missed 31 measured shifts between two lines of one element in one sample by 0.12 eV on average, or 25% of their mean size (HSE06 by 0.12 eV and PBEsol by 0.14 eV), and by 0.6 at most, and had the right sign in 24 of the 25 of 0.2 eV or more. It missed 6 distances between lines of unlike elements by 0.17 eV on average, or 0.06% (HSE06 by 0.16 eV and PBEsol by 0.24 eV), and by 0.3 at most. In a change of those from one species or surface to another it missed by 0.23 eV, or 25% of the changes' mean size. That met our own marks. On the molecules by which we chose the PAW files, r²SCAN's shifts differed on average from those of all-electron PySCF, whose whole core relaxes, by 0.05 eV for C (1%; 10 molecules; 0.03 eV in the final-state part alone) and 0.04 eV for N (1%; 8 molecules; 0.02 eV in the final-state part alone). In tests on a few insulators and semiconductors, a line moved by 0.03 eV on average and 0.16 at most with the holes twice as far apart, at the same coverage (21 holes, in PBEsol); by 0.03 eV on average and 0.10 at most with a thicker slab (9 holes, in PBEsol); by 0.01 eV on average and 0.08 at most with a finer k-mesh (15 holes, in PBEsol); by 0.03 eV on average and 0.13 at most with a cutoff of 600 eV and exact projectors (9 holes, in r²SCAN). No shift of a surface species from a free molecule was checked against measurements, and such a one also has the error of the face's vacuum level. The lines are for this coverage, and include the field of the species in the other cells. In three PBEsol tests outside metals, a quarter of the coverage moved a line by 0.14 to 0.37 eV, or 14 to 27% of the species' change to the vacuum level. A line also depends on its structure: bonds 0.02 Å shorter moved one molecule's Hf 4f by 0.22 eV.", "substrate": {"about": "Its own lines are of a hole on one atom near the clean slab's middle, which is only 3 Å under its outermost atoms, moved by their initial-state shifts to the mean of that element's atoms there.", "binding_energy_eV": {"C 1s": {"r²SCAN": 290.95, "HSE06": 291.0, "PBEsol": 291.06}}, "standard_deviation_of_those_atoms'_levels_in_r²SCAN_eV": {"C": 0.3}, "electronic_permittivity_in_the_slab's_middle_in_r²SCAN": 6.2, "change_of_the_vacuum_level_from_the_clean_face's_in_r²SCAN_eV": -0.51}, "lines": [{"line": "C 1s", "atom": "C1", "which_is": "C in pyridine, bonded to H, N and C, and to C of the surface", "atoms_like_it_with_itself": 1, "bond_lengths_ang": {"H": [1.09], "N": [1.45], "C": [1.57], "surface C": [1.55]}, "height_over_the_clean_face's_outermost_heavy_atom_ang": 1.5, "binding_energy_eV": {"r²SCAN": 290.93, "HSE06": 291.0, "PBEsol": 290.99}, "shifts": [{"from": "the substrate's own line", "eV": {"r²SCAN": -0.02, "HSE06": 0.0, "PBEsol": -0.07}, "initial-state_part_in_r²SCAN_eV": -0.5, "final-state_part_in_r²SCAN_eV": 0.48}, {"from": "free pyridine's C bonded to H, N and C", "eV": {"r²SCAN": -0.4, "HSE06": -0.4, "PBEsol": -0.41}, "initial-state_part_in_r²SCAN_eV": 1.1, "final-state_part_in_r²SCAN_eV": -1.5}], "in_r²SCAN": {"bader_charge_without_and_with_the_hole_e": [0.37, -0.68], "species'_gain_of_bader_electrons_with_the_hole": 0.72, "correction_for_the_hole's_images_already_included_eV": 2.78}}, {"line": "N 1s", "atom": "N2", "which_is": "N in pyridine, bonded to 2 C", "atoms_like_it_with_itself": 1, "bond_lengths_ang": {"C": [1.27, 1.45]}, "height_over_the_clean_face's_outermost_heavy_atom_ang": 2.6, "doubt": "Its energy was slow to settle, probably as electrons drifted into a level that the hole pulls down. So every functional's value may include some or all of that transfer, and a measured line may be split, or lie higher. ", "binding_energy_eV": {"r²SCAN": 403.77, "HSE06": 403.86, "PBEsol": 403.86}, "shifts": [{"from": "free pyridine's N bonded to 2 C", "eV": {"r²SCAN": -0.81, "HSE06": -0.75, "PBEsol": -0.82}, "initial-state_part_in_r²SCAN_eV": 0.76, "final-state_part_in_r²SCAN_eV": -1.57}], "in_r²SCAN": {"bader_charge_without_and_with_the_hole_e": [-1.21, -1.13], "species'_gain_of_bader_electrons_with_the_hole": 0.47, "correction_for_the_hole's_images_already_included_eV": 2.9}}, {"line": "C 1s", "atom": "C3", "which_is": "C in pyridine, bonded to H and 2 C, and to C of the surface", "atoms_like_it_with_itself": 3, "bond_lengths_ang": {"H": [1.09], "C": [1.5, 1.57], "surface C": [1.55]}, "height_over_the_clean_face's_outermost_heavy_atom_ang": 1.5, "binding_energy_eV": {"r²SCAN": 290.55, "HSE06": 290.63, "PBEsol": 290.61}, "shifts": [{"from": "the substrate's own line", "eV": {"r²SCAN": -0.4, "HSE06": -0.37, "PBEsol": -0.45}, "initial-state_part_in_r²SCAN_eV": -0.87, "final-state_part_in_r²SCAN_eV": 0.47}, {"from": "free pyridine's C bonded to H and 2 C (the one at 290.70 eV in r²SCAN, 1.39 and 1.39 Å from its heavy neighbours)", "eV": {"r²SCAN": -0.15, "HSE06": -0.12, "PBEsol": -0.19}, "initial-state_part_in_r²SCAN_eV": 1.34, "final-state_part_in_r²SCAN_eV": -1.49}], "in_r²SCAN": {"bader_charge_without_and_with_the_hole_e": [-0.04, -1.05], "species'_gain_of_bader_electrons_with_the_hole": 0.71, "range_of_the_like_atoms'_initial-state_shifts_from_this_one_eV": [-0.05, 0.1], "correction_for_the_hole's_images_already_included_eV": 2.76}}, {"line": "C 1s", "atom": "C4", "which_is": "C in pyridine, bonded to H, N and C", "atoms_like_it_with_itself": 1, "bond_lengths_ang": {"H": [1.09], "N": [1.27], "C": [1.5]}, "height_over_the_clean_face's_outermost_heavy_atom_ang": 2.6, "binding_energy_eV": {"r²SCAN": 291.02, "HSE06": 291.12, "PBEsol": 291.02}, "shifts": [{"from": "the substrate's own line", "eV": {"r²SCAN": 0.07, "HSE06": 0.12, "PBEsol": -0.04}, "initial-state_part_in_r²SCAN_eV": -0.58, "final-state_part_in_r²SCAN_eV": 0.65}, {"from": "free pyridine's C bonded to H, N and C", "eV": {"r²SCAN": -0.32, "HSE06": -0.27, "PBEsol": -0.37}, "initial-state_part_in_r²SCAN_eV": 1.01, "final-state_part_in_r²SCAN_eV": -1.33}], "in_r²SCAN": {"bader_charge_without_and_with_the_hole_e": [0.78, -0.52], "species'_gain_of_bader_electrons_with_the_hole": 0.46, "correction_for_the_hole's_images_already_included_eV": 2.92}}, {"line": "C 1s", "atom": "C5", "which_is": "surface C bonded to 3 C, and to C of the species", "atoms_like_it_with_itself": 4, "bond_lengths_ang": {"C": [1.52, 1.53, 1.59], "species C": [1.56]}, "height_over_the_clean_face's_outermost_heavy_atom_ang": 0.1, "binding_energy_eV": {"r²SCAN": 290.29, "HSE06": 290.39, "PBEsol": 290.45}, "shifts": [{"from": "the substrate's own line", "eV": {"r²SCAN": -0.66, "HSE06": -0.61, "PBEsol": -0.61}, "initial-state_part_in_r²SCAN_eV": -0.62, "final-state_part_in_r²SCAN_eV": -0.04}], "in_r²SCAN": {"bader_charge_without_and_with_the_hole_e": [-0.03, -0.94], "range_of_the_like_atoms'_initial-state_shifts_from_this_one_eV": [-0.02, 0.29], "correction_for_the_hole's_images_already_included_eV": 2.55}}], "agreement_of_the_functionals": {"shifts_whose_sign_they_agree_on": 6, "shifts_whose_sign_they_disagree_on": 0, "other_shifts_within_0.1_eV_of_zero_in_one_or_more": 2, "their_mean_span": "0.08 eV, or 22% of the shifts' mean size"}, "clean_face's_top_atoms'_binding_energies_in_r²SCAN_eV": ["C bonded to 3 C, 0.0 Å deep: 289.79", "C bonded to 4 C, 0.7 Å deep: 290.90", "C bonded to 4 C, 1.7 Å deep: 290.50", "C bonded to 4 C, 1.5 Å deep: 291.21"], "structure": {"about": "In Å, with z along the outward normal. The atoms with lines are numbered, and the rest of the species and the slab's nearest atoms follow.", "cell_ang": [[10.062, 0.0, 0.0], [0.0, 10.062, 0.0], [0.0, 0.0, 21.0]], "atoms": ["C1 0.00 0.00 0.00", "N2 0.79 -0.58 1.07", "C3 0.01 -2.58 -0.02", "C4 0.78 -1.85 1.04", "C5 -1.96 -2.07 -1.46", "C -1.47 -2.08 0.02", "C -1.48 -0.51 0.04", "H -2.07 -2.57 0.78", "H -2.08 -0.03 0.81", "H 0.03 1.09 0.08", "H 1.34 -2.40 1.80", "H 0.07 -3.66 0.08", "C -0.76 -2.43 -2.32", "C -3.25 -2.45 -2.20", "C 0.43 -0.47 -1.41", "C 0.43 -2.09 -1.43", "C -1.96 -0.48 -1.45", "C -3.24 -1.25 -3.24", "C -0.76 -1.25 -3.29", "C -0.76 -0.11 -2.30", "C -3.25 -0.09 -2.18", "C 0.49 -5.62 -1.54", "C -4.52 -1.97 -1.54", "C 0.49 -7.00 -1.56", "C -0.76 -3.80 -3.05", "C -3.28 -3.80 -3.01", "C 1.72 -2.45 -2.20", "C 1.72 -0.10 -2.18", "C -2.02 -1.25 -4.12", "C -0.76 -5.13 -2.22", "C -0.76 -7.47 -2.24", "C -4.52 -0.59 -1.52", "C -2.02 -3.81 -3.97", "C 1.75 -5.14 -2.21", "C -0.76 1.23 -3.05", "C 1.75 -7.47 -2.23"]}, "run_times": ["the ground state of a slab in VASP, in PBEsol and then r²SCAN, with its answer to a field (155 atoms): 652 s on 16 vCPUs (AMD EPYC).", "the ground state of a slab in VASP, in PBEsol and then r²SCAN and then HSE06 (155 atoms): 754 s on 16 vCPUs (Intel Xeon).", "a core hole of a slab in VASP, in PBEsol and then r²SCAN, 5 runs (155 atoms): 230 to 467 s each on 16 vCPUs (AMD EPYC, Intel Xeon).", "a core hole of a slab in VASP, in PBEsol and then r²SCAN and then HSE06, 5 runs (155 atoms): 565 to 792 s each on 16 vCPUs (AMD EPYC, Intel Xeon)."]}